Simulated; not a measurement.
{"series": "Cu(P(CH3)3)(Cp)* + H* → Cu(P(CH3)3)* + CpH* (CpH is cyclopentadiene, C5H6) (Cp is cyclopentadienyl, C5H5), on the clean faces of conductors", "what_changes": "the face", "about": "These values are gathered from the members' own records, and the series may have further members that aren't given here. A pair of members is compared in the methods that have both. The methods disagree on it if two put it in opposite orders, each by more than any stated margin, and it's otherwise too close to tell if one is within that margin. Signs are counted likewise. A percentage is null where the mean size is within the margin. Agreement between methods doesn't show that they're right.", "quantities": [{"quantity": "the reaction's energy, in eV", "methods_and_checks": ["Plane-wave PAW DFT. rev-vdW-DF2 made the structures and vibrations, from starts that learned potentials proposed, and r²SCAN+rVV10, optB88-vdW and RPBE are single points on those structures. optB88-vdW is close kin to rev-vdW-DF2, so their agreement shows little, and RPBE has no dispersion, so it binds large fragments too weakly. A star marks what is adsorbed. Each fragment is alone in its cell on a clean face, where a film that grows is crowded and rough. Energies are electronic, with no zero-point energy unless they say so. Against 9 binding energies of H, O and small molecules on Ru, Rh and Ir, derived from measurements, the mean absolute error was 0.33 eV (29% of the mean size) in rev-vdW-DF2, 0.49 (43%) in r²SCAN+rVV10, 0.33 (29%) in optB88-vdW and 0.29 (25%) in RPBE. In rev-vdW-DF2, all of them were too strong. RPBE's error is mostly that of NH₃ and two alkanes, which it binds too weakly or not at all. In rev-vdW-DF2, 7 differences between them of over 0.2 eV (0.61 on average) were 25% off, and 100% had the right sign. So rev-vdW-DF2 missed our pass mark (0.2 eV and 25%, with differences under 50% off and 85% right in sign). Trends between faces are barely tested. No measured case had a halogen, a precursor or a large ligand, or was on Mo or a compound. In all 26 whole reactions that were checked against tabulated enthalpies (of metal halides, carbonyls and RuO₄), all four methods put the way from the gaseous precursor to the film too far uphill, by a mean 1.6 to 1.9 eV a molecule (47% to 57% of the mean size). Their spread doesn't show this error, and how it's shared among the steps is unknown."], "members": [{"member": "Cu(111)", "rev-vdW-DF2": 0.13, "r²SCAN+rVV10": 0.29, "optB88-vdW": 0.13, "RPBE": -0.1}, {"member": "η₂-CuAl(001)", "rev-vdW-DF2": -1.02, "r²SCAN+rVV10": -0.99, "optB88-vdW": -0.99, "RPBE": -1.08}, {"member": "θ-CuAl₂(001)", "rev-vdW-DF2": -1.32, "r²SCAN+rVV10": -1.59, "optB88-vdW": -1.19, "RPBE": -1.36}, {"member": "θ-CuAl₂(101)", "rev-vdW-DF2": -0.58, "r²SCAN+rVV10": -0.69, "optB88-vdW": -0.46, "RPBE": -0.42}], "agreement": {"margin": 0.05, "all methods but RPBE": {"on_each_member's_sign": {"agree": 4, "disagree": 0}, "on_each_pair's_order": {"agree": 6, "disagree": 0}}, "all methods": {"on_each_member's_sign": {"agree": 3, "disagree": 1}, "on_each_pair's_order": {"agree": 6, "disagree": 0}}, "r²SCAN+rVV10 against rev-vdW-DF2": {"on_each_member's_sign": {"agree": 4, "disagree": 0}, "on_each_pair's_order": {"agree": 6, "disagree": 0}, "mean_difference": -0.0475, "mean_absolute_difference_as_percent_of_the_mean_size": 18.7, "mean_absolute_difference_in_changes_between_members_as_percent_of_their_mean_size": 29.9}, "optB88-vdW against rev-vdW-DF2": {"on_each_member's_sign": {"agree": 4, "disagree": 0}, "on_each_pair's_order": {"agree": 6, "disagree": 0}, "mean_difference": 0.07, "mean_absolute_difference_as_percent_of_the_mean_size": 9.2, "mean_absolute_difference_in_changes_between_members_as_percent_of_their_mean_size": 10.0}, "RPBE against rev-vdW-DF2": {"on_each_member's_sign": {"agree": 3, "disagree": 1}, "on_each_pair's_order": {"agree": 6, "disagree": 0}, "mean_difference": -0.0425, "mean_absolute_difference_as_percent_of_the_mean_size": 16.1, "mean_absolute_difference_in_changes_between_members_as_percent_of_their_mean_size": 24.8}}}, {"quantity": "the barrier, as the rise from the reactants to the highest of them, the top and the products, in eV", "methods_and_checks": ["Plane-wave PAW DFT. rev-vdW-DF2 made the structures and vibrations, from starts that learned potentials proposed, and r²SCAN+rVV10, optB88-vdW and RPBE are single points on those structures. optB88-vdW is close kin to rev-vdW-DF2, so their agreement shows little, and RPBE has no dispersion, so it binds large fragments too weakly. A star marks what is adsorbed. Each fragment is alone in its cell on a clean face, where a film that grows is crowded and rough. Energies are electronic, with no zero-point energy unless they say so. Against 15 barriers of small molecules on Ru, Rh, Ir and NiAl, derived from measurements (three are those of functionals that match molecular beams, one of them RPBE), the mean absolute error was 0.41 eV (46% of the mean size) in rev-vdW-DF2, 0.50 (55%) in r²SCAN+rVV10, 0.35 (39%) in optB88-vdW and 0.16 (18%) in RPBE. On average rev-vdW-DF2 put the 7 from the gas 0.56 eV (77%) too low, the 5 splittings on the surface 0.29 eV (31%) too low and the 3 recombinations 0.28 eV (22%) too high. In rev-vdW-DF2, 29 differences between them of over 0.2 eV (0.87 on average) were 58% off, and 86% had the right sign. So rev-vdW-DF2 missed our pass mark (0.2 eV and 25%, with differences under 50% off and 85% right in sign). RPBE met it. Trends between faces are barely tested. No measured case had a halogen, a precursor or a large ligand, or was on Mo or a silicide. In all 26 whole reactions that were checked against tabulated enthalpies (of metal halides, carbonyls and RuO₄), all four methods put the way from the gaseous precursor to the film too far uphill, by a mean 1.6 to 1.9 eV a molecule (47% to 57% of the mean size). Their spread doesn't show this error, and how it's shared among the steps is unknown."], "members": [{"member": "Cu(111)", "note": "On the lowest proposed path DFT couldn't converge this step's saddle, so the barrier is only an estimate, which may be too high or too low.", "rev-vdW-DF2": 0.69, "r²SCAN+rVV10": 0.81, "optB88-vdW": 0.73, "RPBE": 0.68}, {"member": "η₂-CuAl(001)", "note": "The Cu–C distance is already 2.42 Å in the minimum before this saddle, which is past what counts as a bond. ", "rev-vdW-DF2": 0.64, "r²SCAN+rVV10": 0.71, "optB88-vdW": 0.63, "RPBE": 0.6}, {"member": "θ-CuAl₂(001)", "note": "On the lowest proposed path DFT couldn't converge this step's saddle, so the barrier is only an estimate, which may be too high or too low.", "r²SCAN+rVV10": 0.09, "optB88-vdW": 0.26, "RPBE": 0.32}, {"member": "θ-CuAl₂(101)", "note": "On the lowest proposed path DFT couldn't converge this step's saddle, so the barrier is only an estimate, which may be too high or too low. ", "r²SCAN+rVV10": 0.81, "optB88-vdW": 0.73, "RPBE": 0.69}]}]}